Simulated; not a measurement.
{"formula": "Sc6In2O", "space_group": "Fm-3m", "property": "optical response and colour of a metal", "method": {"name": "r²SCAN", "program": "dft", "known_error": "In our tests on 21 metals, its reflectance near 633 nm missed the measured one by 4 percentage points in the median, but by 19 to 28 in copper, TiN and AuAl₂, and in an earlier test by 38 in VN."}, "notes": ["The spectrum is that of independent particles, without local fields or spin–orbit coupling. The free electrons' damping isn't calculated, but taken as 0.1 eV. The transitions between bands are smeared by 0.1 eV, and their lifetimes, which would smooth peaks and dips, are left out.", "A reflectance is a flat surface's at normal incidence, and the colour is that of its mirror reflection in daylight. They and ε are means over polarisations. The film is free-standing and has that mean ε, and the sunlight is AM1.5G. The sphere is far smaller than the wavelength, and a value for a range is a mean over photon energy. The dip is the lowest clear local minimum from 390 to 750 nm, and its place is only rough.", "These are the figures of the magnetic order that is given, and can change much with that order. The plasma energy and colour can be far off if the moments are false.", "The lowest plasmon is taken as the first energy at which ε₁ rises through zero with an ε₂ under 2, or under 5 if that zero is sharp. The strongest peak of energy loss can lie far higher. Over 8 eV ε₁ often grazes zero, so the plasmon can be many eV wide, and another zero could have counted. Its energy hasn't been tested against measurement.", "The remaining notes are on the crystal's structure and ground state.", "r²SCAN can give a metal moments that are too large, or that the real one lacks, and can choose the wrong order."], "structure": {"cell": {"a": 8.981}, "sites": [["Sc", "24e", 0.2504, 0, 0], ["In", "8c", 0.25, 0.25, 0.25], ["O", "4a", 0, 0, 0]], "relaxed_in": "r²SCAN", "starting_structure": "a calculated one from the Alexandria database"}, "values": {"unscreened_plasma_energy_of_free_electrons_eV": 2.08, "lowest_plasmon_eV": 12.92, "interband_onset_eV": null, "reflectance_percent": {"450 nm": 40, "550 nm": 53, "633 nm": 50, "650 nm": 50}, "permittivity_at_633_nm": {"ε1": 1.8, "ε2": 18}, "dip_in_reflectance": {"wavelength_nm": 460, "reflectance_percent": 40}, "interband_ε2": {"0.5 eV": 34, "0.75 eV": 32, "1 eV": 21, "1.25 eV": 26, "1.5 eV": 23, "2 eV": 18, "3 eV": 10, "5 eV": 10}, "colour_CIELAB": {"L*": 77, "a*": -3, "b*": 9, "C*": 10}, "sunlight_absorbed_by_an_opaque_piece_percent": 49, "daylight_through_a_10_nm_film_percent": 29, "absorption_of_a_small_sphere_in_water_um2_per_um3": {"400 to 700 nm": 20, "700 to 1350 nm": 5.6}, "mean_interband_ε2_from_800_to_2500_nm": 27}, "ground_state": {"method": "r²SCAN", "program": "dft", "energy_above_hull_meV_per_atom": 24, "magnetic_order": "ferromagnetic"}, "notes_on_the_results": {"notes": ["The mean ε₁ first rises through zero at 0.36 eV, but with an ε₂ of 37 that is too damped to count as a plasmon. The lowest zero that is sharp, or has little loss, is the plasmon at 12.92 eV.", "Up to 8 eV, the mean ε₂ of the transitions between bands has local peaks of 29 at 1.4 eV, 8.8 at 3.8 eV, 13 at 4.8 eV and 8.2 at 6.0 eV. It is already over 1 at 0.3 eV, the lowest energy that is looked at, so no onset is given. A clear window, in which it stays under 1 just above the plasmon, is looked for only where the plasmon lies under 5 eV.", "Between 0.5 and 5 eV, a small sphere of it in water absorbs with its most prominent peak at 4.00 eV, where its cross-section for each volume is 46 μm² per μm³ and ε is 0.36 + 7.2i. The sphere's plasmon needs ε₁ near −3.5 and a small ε₂."]}, "run_times": {"this_property": ["r²SCAN single point with independent-particle optics (9 atoms, 8×8×8 k-mesh, 83 empty bands, spin-polarised): 10 min on 4 vCPUs (AMD EPYC)."]}}